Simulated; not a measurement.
{"formula": "Cd2SnSiAs4", "space_group": "I-4", "property": "point defect", "of": {"defect": "Sn vacancy"}, "method": {"name": "HSE06 supercell at one k-point, with the atoms held where r²SCAN+rVV10 left them after a search in PBEsol, and corrected for its size", "program": "VASP 6.6.1, with our DFT code for the band gap and the permittivities, our DFT code for the step to the valence-band top, and pydefect 0.10.1 for the correction", "known_error": "This sort of defect wasn't checked systematically, but donors' levels deeper than 0.1 eV were 0.3 eV from measured ones on average, and anion vacancies' 0.5 eV. Any check of this hybrid's levels against measurement, here or in the notes, used r²SCAN's step from the supercell's highest filled level to the valence-band top. None was repeated with the hybrid's own step, which is used here. That step is calculated in our DFT code, and is taken to be the same in VASP."}, "notes": ["Charges from +2 to −4 were calculated, in a supercell of 48 atoms whose images lie 11.1 Å apart. There, at one mean-value k-point, away from Γ, VASP relaxed 43 defect structures with PBEsol, and then, with r²SCAN+rVV10, the best at each charge that the defect held. A relaxation stops, often at its first step in the second functional, once it is predicted to gain under 4 meV more in the first or 8 meV in the second, and that gain is counted. One that runs out of steps may have up to 50 meV left. The size correction (after Kumagai and Oba) uses a static permittivity of 15.1 to 15.3 by axis.", "At a charge of −2 or above, the vacancy's holes can bond the anions around it in many ways. So further starting structures brought those anions together, or moved one towards the empty site. The most promising new structures, if any, were also relaxed in r²SCAN+rVV10, and count where it finds them clearly lower. A still lower one isn't ruled out."], "caution": "Some of these results are doubtful; see the notes after them.", "structure": {"cell": {"a": 6, "c": 11.447}, "sites": [["Cd", "2a", 0, 0, 0], ["Cd", "2c", 0, 0.5, 0.25], ["Sn", "2b", 0, 0, 0.5], ["Si", "2d", 0, 0.5, 0.75], ["As", "8g", 0.2279, 0.2697, 0.6333]], "relaxed_in": "r²SCAN+rVV10", "starting_structure": "a calculated one, made by putting other elements into a structure from the Materials Project or the Crystallography Open Database and relaxing it with the learned potential PET-OMat"}, "values": {"host_band_gap_eV": 0.91, "stable_charges": [2, 0], "further_charges_may_be_stable": true, "transition_levels": [{"charges": "+2/0", "above_valence_band_eV": null, "below_conduction_band_eV": null}]}, "ground_state": {"method": "r²SCAN+rVV10", "program": "our DFT code", "energy_above_hull_meV_per_atom": 2, "magnetic_order": "none"}, "notes_on_the_results": {"notes": ["VASP then ran HSE06 on seven of the defect's structures and on the perfect cell, with the atoms held. Those are the states that were stable in r²SCAN or might become so, and the hybrid hasn't tested any other charge. The valence-band top is the perfect cell's highest level, moved by HSE06's own step from its k-point to the true top, and the gap of 0.9 eV is HSE06's by our DFT code. These values leave out spin–orbit coupling, which narrows the ground state's gap by 0.07 eV. The step from the perfect cell's highest filled level to the valence-band top is 0.31 eV, by two HSE06 runs in our DFT code on r²SCAN+rVV10's structures: the perfect supercell at its one k-point, and the crystal's own cell on a k-mesh. Having only one k-point shifts that level, usually downwards through the exact exchange, and counting the step from it cancels that error.", "A hybrid can put a charge's structures and spins in another order than r²SCAN+rVV10 does, and tends to favour bonds between anions. So any other one that r²SCAN+rVV10 had relaxed was to be repeated too, if by r²SCAN+rVV10's differences of energy it would come within 0.2 eV of being stable in HSE06, or within 0.8 eV where it has more such bonds than r²SCAN+rVV10's choice. That added one run, at a charge of 0, but that changes none of the stable states.", "As the Fermi level rises through the gap, the defect's charge goes from +2 to 0. No negative state was found to be stable in the gap (though the crossing (0/−1) lies only 0.41 eV inside the conduction band).", "At a charge of 0, one As atom nearby moves 2.5 Å, into the empty site, and then has 3 As at 2.47 to 2.53 Å. At a charge of +2, one As atom nearby moves 2.4 Å, into the empty site, and then has 3 As at 2.49 Å.", "At a charge of 0 and +2 it has in effect become As on Sn's site beside a vacancy of As. No barrier to that change was calculated, so a plain vacancy may persist, with other levels. Only the nearest neighbours are listed, so longer bonds may be left out.", "The study in r²SCAN has these doubts, which the hybrid hasn't tested. With the Fermi level at the conduction-band bottom, Si on Sn's site and a distant vacancy of Si together cost 0.5 eV less, so there this vacancy may turn into such a pair.", "Separate calculations, on this crystal or similar ones, suggest that, at a charge of 0, −1, −2 or −4, the vacancy may have a lower structure than this search found. So the values that this is estimated to change most aren't given, and others may be off by some tenths of an eV. The other values and notes are for the structures that were found, which may persist behind a barrier that wasn't calculated.", "The remaining notes are on the crystal's structure and ground state.", "At its size, the gap in r²SCAN+rVV10 is typically 20 to 40% too narrow, by our tests, and can be under half the real one."]}, "run_times": {"this_property": ["Our DFT code, r²SCAN single point, 2 runs (8 atoms): 10 s (4×4×4 k-mesh) and 17 s (200 k-points) on 4 vCPUs (AMD EPYC).", "Our DFT code, r²SCAN single point with band energies, 3 runs (8 atoms, 5×5×5 k-mesh): from 9 s (bands at 4 k-points) to 34 s (bands at 97 k-points) on 4 vCPUs (AMD EPYC), summing to 54 s.", "Our DFT code, HSE06 single point with band energies (8 atoms, 75 k-points, bands at 3 k-points): 76 s on 16 vCPUs (AMD EPYC).", "Our DFT code, r²SCAN DFPT Γ-point phonons, permittivity and Born charges with their ground state (8 atoms, 200 k-points, further k-points of its own for the field's response): 2.5 min on 16 vCPUs (AMD EPYC).", "pydefect, finite-size charge corrections, 46 runs: 2 to 4 s each on 4 vCPUs, summing to 1.8 min.", "Our DFT code, HSE06 single point of the perfect supercell for the step to the valence-band top (48 atoms, 1 k-point): 9 s on 16 vCPUs (Intel Xeon).", "Our DFT code, HSE06 single point with band edges for the step to the valence-band top (8 atoms, 125 k-points): 9 s on 16 vCPUs (Intel Xeon).", "Its runs, timed or not, include those on the perfect crystal, and the semilocal search for the defect's structures."]}}